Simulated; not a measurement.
{"formula": "Ba2Pd4InGe3", "space_group": "P-4m2", "property": "optical response and colour of a metal", "method": {"name": "r²SCAN", "program": "dft", "known_error": "In our tests on 21 metals, its reflectance near 633 nm missed the measured one by 4 percentage points in the median, but by 19 to 28 in copper, TiN and AuAl₂, and in an earlier test by 38 in VN."}, "notes": ["The spectrum is that of independent particles, without local fields or spin–orbit coupling. The free electrons' damping isn't calculated, but taken as 0.1 eV. The transitions between bands are smeared by 0.1 eV, and their lifetimes, which would smooth peaks and dips, are left out.", "A reflectance is a flat surface's at normal incidence, and the colour is that of its mirror reflection in daylight. They and ε are means over polarisations. The film is free-standing and has that mean ε, and the sunlight is AM1.5G. The sphere is far smaller than the wavelength, and a value for a range is a mean over photon energy.", "The lowest plasmon is taken as the first energy at which ε₁ rises through zero with an ε₂ under 2, or under 5 if that zero is sharp. The strongest peak of energy loss can lie far higher. Over 8 eV ε₁ often grazes zero, so the plasmon can be many eV wide, and another zero could have counted. Its energy hasn't been tested against measurement."], "structure": {"cell": {"a": 4.54, "c": 10.582}, "sites": [["Ba", "2g", 0, 0.5, 0.245], ["Pd", "1a", 0, 0, 0], ["Pd", "1b", 0.5, 0.5, 0], ["Pd", "2g", 0, 0.5, 0.6398], ["In", "1c", 0.5, 0.5, 0.5], ["Ge", "1d", 0, 0, 0.5], ["Ge", "2g", 0, 0.5, 0.8872]], "relaxed_in": "r²SCAN", "starting_structure": "a calculated one from the Alexandria database"}, "values": {"unscreened_plasma_energy_of_free_electrons_eV": 4.1, "least_unscreened_plasma_energy_over_polarisations_eV": 3.14, "polarisation_of_plasmon_and_onset": "across c", "lowest_plasmon_eV": 11.86, "interband_onset_eV": null, "reflectance_percent": {"450 nm": 40, "550 nm": 66, "633 nm": 66, "650 nm": 66}, "permittivity_at_633_nm": {"ε1": -9.9, "ε2": 14}, "interband_ε2": {"0.5 eV": 90, "0.75 eV": 50, "1 eV": 34, "1.25 eV": 24, "1.5 eV": 21, "2 eV": 13, "3 eV": 5.8, "5 eV": 6.8}, "plasmonic_quality_−ε1/ε2_at_633_nm": 0.73, "colour_CIELAB": {"L*": 84, "a*": -6, "b*": 22, "C*": 23}, "sunlight_absorbed_by_an_opaque_piece_percent": 36, "daylight_through_a_10_nm_film_percent": 41, "width_of_hyperbolic_range_eV": 0.0, "absorption_of_a_small_sphere_in_water_um2_per_um3": {"400 to 700 nm": 32, "700 to 1350 nm": 5.3}, "mean_interband_ε2_from_800_to_2500_nm": 39}, "ground_state": {"method": "r²SCAN", "program": "dft", "energy_above_hull_meV_per_atom": 47, "magnetic_order": "none"}, "notes_on_the_results": {"notes": ["The free electrons' plasma energy is 4.10 eV (4.5 across c and 3.1 along c). The plasmon is given for light polarised across c, where the crystal conducts best. That polarisation's ε₁ first rises through zero at 3.68 eV, but with an ε₂ of 6.2 that is too damped to count as a plasmon. The lowest zero that is sharp, or has little loss, is the plasmon at 11.86 eV.", "Up to 8 eV, the mean ε₂ of the transitions between bands has a local peak of 6.9 at 4.9 eV. For light polarised across c, the ε₂ of the transitions between bands is already over 1 at 0.3 eV, the lowest energy that is looked at, so no onset is given. A clear window, in which it stays under 1 just above the plasmon, is looked for only where the plasmon lies under 5 eV.", "At 633 nm, depending on the polarisation, it reflects 64% across c and 69% along c, a contrast of 5 points.", "Between 0.5 and 5 eV, a small sphere of it in water absorbs with its most prominent peak at 2.60 eV, where its cross-section for each volume is 55 μm² per μm³ and ε is −3.1 + 3.6i for the polarisation that absorbs most. The sphere's plasmon needs ε₁ near −3.5 and a small ε₂.", "From 2.86 eV to 3.68 eV, ε₁ is negative for one polarisation and positive for another, and that is the widest of several such stretches. But to count as hyperbolic it has to be larger in size than ε₂ in both, and no such range is 0.05 eV wide. Within that stretch it comes nearest at 2.99 eV, where ε is −0.96 + 6.6i across c and 0.63 + 4.2i along c."]}, "run_times": {"this_property": ["r²SCAN single point with independent-particle optics (10 atoms, 256 k-points, 128-point k-mesh for the optics, 170 bands, k·p interpolation between the k-points): 2.6 min on 4 vCPUs (AMD EPYC)."]}}